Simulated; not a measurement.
{"material": "amorphous C₅₃Si₂₅H₂₂ at 2.412 g/cm³", "family": "covalent amorphous films", "design": {"base": "C", "second": "H", "second_percent": 22, "third": "Si", "third_percent": 25, "fourth": null, "fourth_percent": 0, "packing": 95}, "nominal_atomic_percent": {"C": 53.0, "H": 22.0, "Si": 25.0}, "method": "One cell of this glass, which learned potentials quenched from the melt and DFT then relaxed. One cell's values scatter about the glass's. Springs hindered gas molecules from forming while it was hot, and where there is Si they also hinder any O from bonding to C or H. The density is an input. So fast a quench leaves far more dangling bonds than a real film has, and the composition may really crystallise or unmix. VASP then calculated the cells in r²SCAN+rVV10 at one k-point, without spin. A cell counts as relaxed if no force is over 0.15 eV/Å. A learned potential proposes how the ions follow a strain or a field, and directions in which it slides are pinned. That can leave one cell's modulus a fifth too high. The moduli are Voigt's averages, an upper bound. Neighbours are counted within 0.4 Å of the sum of their covalent radii but not across four-membered rings, and their means are over the atoms other than hydrogen. The mean bond length averages each kind of bond's median, and leaves out bonds to hydrogen. The formation energy is from the elements' crystals and molecules, whose runs had their own cutoff and k-meshes, with no correction. The electrons' responses are plain r²SCAN's. The spectrum is of independent electrons on a finer mesh, with the empty bands raised by HSE06's shift. The index is at 633 nm, from ε∞ in a finite field, with that spectrum's dispersion. A defect's absorption can pull a cell's index below √ε∞.", "check_against_measurements": {"summary": "Against measurements on deposited films, at their measured densities, this method's mean error, and its root-mean-square error in a change, were: Young's modulus 15% high and 31% (9 cases, and 4 with no value); index 31% high and 76% (10 cases, and 7 with no value); dielectric constant κ 4% low and 23% (13 cases, and 1 with no value). Over amorphous materials of all sorts, they were 1% high and 2% for 50 bond lengths, and 1% high and 13% for 53 coordination numbers. The index did no better than predicting no change. No formation energy or thermal conductivity was compared.", "properties": {"Young's modulus": {"bar": "missed, with an error in a change of 31%, against a bar of 22% and 143% for predicting no change", "least_change_taken_as_resolved": "37%"}, "dielectric constant κ": {"bar": "missed, with an error in a change of 23%, against a bar of 15% and 40% for predicting no change", "least_change_taken_as_resolved": "27%"}, "mean bond length": {"bar": "missed, with an error in a change of 2.7% among films, against a bar of 2% and 22% for predicting no change", "least_change_taken_as_resolved": "4%"}, "mean coordination number": {"bar": "missed, with an error in a change of 13% (15% among films), against a bar of 10% and 69% for predicting no change", "least_change_taken_as_resolved": "17%"}}, "failed": {"refractive index": "an error in a change of 76%, against a bar of 3.5% and 18% for predicting no change"}}, "atoms_in_the_cell": {"C": 62, "H": 26, "Si": 29}, "density_g_per_cm3": 2.412, "youngs_modulus_gpa": 207.719, "mean_coordination": 3.846, "mean_bond_length_angstrom": 1.793, "formation_energy_ev_per_atom": 0.235, "pressure_gpa": -0.44, "bulk_modulus_gpa": 122.516, "shear_modulus_gpa": 85.311, "failures": [], "structure_from_the_learned_potential": {"cubic_cell_side_angstrom": 10.296, "positions_angstrom": {"C": [[2.659, 2.514, 5.186], [4.967, 6.089, 9.74], [3.779, 6.36, 1.659], [0.444, 6.454, 1.266], [5.178, 7.804, 7.24], [7.83, 5.487, 1.41], [3.668, 0.574, 2.901], [9.162, 5.236, 9.641], [1.846, 4.89, 7.192], [2.832, 1.196, 10.217], [1.266, 2.199, 2.248], [4.21, 10.027, 6.56], [2.577, 6.022, 8.013], [1.305, 7.242, 0.322], [9.935, 3.6, 3.844], [0.055, 7.837, 5.606], [8.371, 7.474, 0.076], [1.141, 4.306, 10.152], [2.054, 8.219, 2.979], [8.939, 9.541, 1.176], [5.183, 0.713, 5.978], [9.655, 7.252, 2.12], [8.706, 8.758, 10.231], [0.995, 1.997, 7.722], [2.355, 4.868, 3.363], [9.126, 8.659, 5.264], [0.341, 7.869, 7.112], [4.525, 5.159, 6.179], [2.917, 9.196, 8.091], [1.203, 9.086, 1.964], [2.876, 7.855, 5.634], [5.983, 6.043, 2.903], [8.576, 0.974, 3.221], [4.511, 9.108, 7.815], [9.924, 8.824, 2.221], [4.018, 8.875, 5.436], [1.563, 8.566, 0.581], [6.491, 3.706, 2.526], [5.203, 7.952, 5.683], [8.258, 6.962, 1.492], [8.758, 3.024, 0.814], [4.415, 9.286, 0.118], [3.714, 4.787, 3.477], [6.587, 3.708, 9.732], [8.204, 6.397, 9.371], [6.14, 9.121, 3.07], [10.262, 5.16, 0.469], [3.844, 3.844, 0.463], [5.267, 9.556, 9.118], [9.265, 4.246, 8.499], [2.891, 0.178, 7.146], [6.605, 0.025, 5.823], [3.913, 5.332, 0.413], [7.302, 3.192, 5.967], [7.545, 1.372, 8.362], [8.902, 4.556, 0.784], [7.98, 7.723, 5.11], [6.835, 5.024, 2.434], [1.037, 0.087, 4.527], [3.845, 3.015, 7.985], [6.258, 1.065, 0.971], [4.522, 5.926, 3.025]], "H": [[9.405, 0.196, 0.883], [10.086, 7.103, 7.654], [1.243, 5.316, 6.379], [4.196, 3.952, 3.951], [9.698, 4.654, 3.688], [8.09, 1.483, 4.054], [5.248, 2.49, 4.117], [8.819, 4.671, 7.599], [8.383, 3.226, 6.065], [7.04, 3.379, 4.929], [8.831, 9.241, 9.269], [8.237, 6.726, 8.335], [6.698, 9.763, 6.778], [6.204, 7.771, 7.624], [9.681, 6.822, 3.125], [7.831, 7.137, 6.025], [5.687, 3.453, 3.167], [6.176, 8.937, 9.167], [8.931, 9.326, 6.114], [9.387, 3.27, 4.714], [0.262, 1.341, 8.211], [0.024, 8.831, 7.523], [5.502, 4.792, 5.871], [8.14, 6.989, 4.323], [10.2, 6.797, 5.295], [6.924, 3.992, 6.599]], "Si": [[2.057, 6.429, 2.381], [1.649, 1.145, 6.056], [6.916, 2.788, 1.09], [0.748, 3.774, 8.288], [2.671, 9.615, 9.887], [6.698, 5.469, 10.044], [2.161, 7.694, 7.334], [1.503, 3.314, 3.79], [6.806, 1.581, 6.715], [7.343, 0.034, 2.116], [4.904, 3.062, 9.405], [6.56, 8.795, 4.833], [4.216, 1.568, 4.523], [2.777, 1.629, 8.374], [3.26, 3.825, 6.5], [6.568, 7.582, 2.155], [4.381, 0.64, 1.116], [2.201, 2.89, 0.731], [1.502, 8.538, 4.699], [2.23, 5.781, 9.784], [6.131, 0.923, 9.376], [1.788, 0.514, 2.793], [4.454, 6.145, 7.855], [9.644, 2.403, 2.374], [8.168, 2.873, 9.191], [4.83, 7.571, 0.642], [4.088, 9.172, 3.447], [9.622, 9.848, 3.877], [4.171, 6.576, 5.008]]}}, "structure_relaxed_by_dft": {"cubic_cell_side_angstrom": 10.296, "positions_angstrom": {"C": [[2.692, 2.519, 5.195], [5.006, 6.123, 9.73], [3.746, 6.436, 1.704], [0.434, 6.458, 1.272], [5.211, 7.801, 7.198], [7.708, 5.444, 1.347], [3.695, 0.623, 2.873], [9.215, 5.208, 9.676], [1.863, 4.884, 7.194], [2.947, 1.228, 10.248], [1.261, 2.229, 2.267], [4.254, 10.03, 6.545], [2.581, 6.036, 8.021], [1.276, 7.254, 0.319], [9.9, 3.524, 3.949], [0.055, 7.852, 5.639], [8.384, 7.459, 0.089], [1.224, 4.275, 10.201], [2.03, 8.255, 2.982], [8.927, 9.532, 1.196], [5.215, 0.726, 5.941], [9.625, 7.223, 2.143], [8.732, 8.744, 10.243], [1.037, 1.969, 7.771], [2.273, 4.917, 3.433], [9.112, 8.641, 5.298], [0.364, 7.966, 7.14], [4.537, 5.174, 6.175], [2.984, 9.202, 8.102], [1.168, 9.1, 1.965], [2.874, 7.881, 5.64], [5.898, 5.987, 2.914], [8.558, 0.974, 3.228], [4.57, 9.097, 7.794], [9.901, 8.809, 2.245], [4.031, 8.901, 5.434], [1.549, 8.583, 0.578], [5.57, 3.786, 1.789], [5.216, 7.963, 5.657], [8.208, 6.933, 1.503], [8.648, 3.031, 0.871], [4.462, 9.261, 0.121], [3.63, 4.834, 3.525], [6.615, 3.718, 9.512], [8.292, 6.399, 9.355], [6.118, 9.12, 3.063], [10.273, 5.133, 0.512], [4.201, 3.917, 0.789], [5.341, 9.426, 9.113], [9.339, 4.228, 8.516], [2.95, 0.193, 7.152], [6.66, 0.025, 5.765], [3.927, 5.429, 0.466], [7.294, 3.232, 6.031], [7.587, 1.342, 8.314], [8.859, 4.547, 0.787], [7.987, 7.679, 5.073], [6.468, 5.008, 2.171], [1.04, 0.105, 4.547], [3.858, 3.026, 8.016], [6.299, 1.006, 0.876], [4.422, 6.005, 3.111]], "H": [[9.397, 0.194, 0.911], [10.07, 7.266, 7.735], [1.213, 5.29, 6.402], [4.142, 3.995, 3.968], [9.611, 4.582, 3.919], [8.078, 1.466, 4.08], [5.299, 2.582, 4.092], [8.903, 4.658, 7.609], [8.376, 3.291, 6.144], [7.033, 3.472, 4.998], [9.001, 9.161, 9.277], [8.395, 6.754, 8.331], [6.771, 9.787, 6.741], [6.255, 7.74, 7.549], [9.656, 6.781, 3.144], [7.82, 7.058, 5.968], [5.279, 3.305, 2.709], [6.116, 8.637, 9.183], [8.867, 9.284, 6.154], [9.397, 3.069, 4.796], [0.294, 1.311, 8.252], [0.11, 8.975, 7.491], [5.514, 4.827, 5.835], [8.184, 6.98, 4.26], [10.205, 6.794, 5.382], [6.877, 3.987, 6.701]], "Si": [[2.013, 6.475, 2.414], [1.685, 1.141, 6.078], [6.795, 2.781, 0.888], [0.82, 3.754, 8.329], [2.717, 9.603, 9.91], [6.745, 5.49, 9.941], [2.176, 7.715, 7.351], [1.482, 3.309, 3.839], [6.784, 1.571, 6.67], [7.351, 0.016, 2.127], [4.848, 3.479, 9.338], [6.58, 8.779, 4.812], [4.262, 1.614, 4.498], [2.822, 1.624, 8.411], [3.283, 3.832, 6.498], [6.562, 7.551, 2.212], [4.414, 0.607, 1.084], [2.307, 2.901, 0.824], [1.499, 8.552, 4.704], [2.272, 5.795, 9.806], [6.548, 0.5, 9.412], [1.786, 0.536, 2.8], [4.45, 6.168, 7.834], [9.62, 2.409, 2.404], [8.207, 2.867, 9.133], [4.855, 7.575, 0.683], [4.09, 9.221, 3.467], [9.609, 9.846, 3.911], [4.149, 6.608, 5.013]]}}, "run_times": ["melt and quenches on learned NEPs in LAMMPS, and an anneal on PET-MAD-S 1.6, 6 runs (117 to 119 atoms): 5,801 to 10,170 s each on 4 vCPUs (AMD EPYC).", "r²SCAN+rVV10 relaxation in VASP, 6 runs (117 to 119 atoms): 528 to 977 s each on 16 vCPUs (AMD EPYC).", "r²SCAN response to a field in VASP (119 atoms): 1,645 s on 16 vCPUs (AMD EPYC).", "r²SCAN+rVV10 force constants in VASP (119 atoms): 988 s on 16 vCPUs (AMD EPYC).", "r²SCAN+rVV10 elastic constants in VASP, 6 runs (117 to 119 atoms): 716 to 954 s each on 16 vCPUs (AMD EPYC, Intel Xeon).", "HSE06 levels in VASP, 4 runs (117 to 119 atoms): 97 to 645 s each on 16 vCPUs (AMD EPYC, Intel Xeon).", "r²SCAN optical spectrum in VASP, 4 runs (117 to 119 atoms): 508 to 838 s each on 16 vCPUs (AMD EPYC, Intel Xeon).", "r²SCAN response to a field in VASP, with no result, 3 runs: 46 to 73 s each on 16 vCPUs (AMD EPYC, Intel Xeon)."]}